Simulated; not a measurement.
{"formula": "SrBiPaO2", "space_group": "I4mm", "property": "Bader charges", "method": {"name": "r²SCAN, with Bader's analysis of the density", "program": "our DFT code", "known_error": "In our tests on over 100 crystals, our DFT code's and VASP's mean charges of an element differed by 0.01 e in the median, and by about 0.3 e at most, in perchlorates, where our DFT code's match a calculation with all the electrons."}, "notes": ["A Bader charge is not an oxidation state: in a salt it's usually smaller, and in an alloy it also counts how the atoms share the space.", "Our own script averages the atoms' charges, and gives any maximum of the density on a bond between two like atoms of a non-metal or metalloid to those atoms.", "The values leave out spin–orbit coupling.", "The remaining notes are on the crystal's structure and ground state.", "Few compounds of Pa have been made, so a missing competing phase is likelier than usual.", "Where empty 5f levels set the gap, that in r²SCAN can be far narrower than a hybrid functional's, and we haven't tested it against measurement.", "With spin–orbit coupling a gap in r²SCAN is usually too narrow, so it needn't be nearer the real one than the gap without."], "structure": {"cell": {"a": 3.977, "c": 13.321}, "sites": [["Sr", "2a", 0, 0, 0], ["Bi", "2a", 0, 0, 0.3365], ["Pa", "2a", 0, 0, 0.6889], ["O", "4b", 0, 0.5, 0.1152]], "relaxed_in": "r²SCAN", "starting_structure": "a calculated one from the Alexandria database"}, "values": {"mean_charges_e": {"Sr": 1.5, "Bi": -1.29, "Pa": 2.43, "O": -1.32}, "mean_basin_volumes_Å3": {"Sr": 17.9, "Bi": 41.9, "Pa": 19.3, "O": 13.1}}, "ground_state": {"method": "r²SCAN", "program": "our DFT code", "energy_above_hull_meV_per_atom": 0, "magnetic_order": "none"}, "notes_on_the_results": {"notes": ["The remaining notes are on the crystal's structure and ground state.", "Spin–orbit coupling takes the ground state's density of states at the Fermi level from 0.00 to 0.52 per eV per atom."]}, "run_times": {"this_property": ["Our DFT code, r²SCAN single point with Bader charges (5 atoms, 400 k-points): 24 s on 4 vCPUs (Intel Xeon)."]}}